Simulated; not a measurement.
{"material": "P4/nmm LaOF(001) on P6₃mc MoN(10-10)", "what": "A dielectric film's permittivity, and the inverse capacitance of its ideal interface, calculated in r²SCAN+rVV10", "check_against_measurements": "The interface capacitance from this method failed its check against measurements, so it is only an ideal, abrupt interface's and shouldn't be taken for a real device's. On six measured capacitors it did worse than guessing, being about 60 m²/F too low for two of amorphous Al₂O₃, for which sapphire stood in, and from 7 too low to 9 too high for the others. The permittivities were far better than guessing, but also missed the bars that were set beforehand: the static one through a few crystals with soft modes, and the electronic one narrowly.", "cell": {"method": "Both lattices are from r²SCAN+rVV10 in VASP, and the electrode is strained to fit the film. This is the pair's smallest fit, whose faces needn't be those that would grow. The learned potential PET-MAD, with D3's dispersion, relaxed 30 placings and chose the endings and how the two lie. r²SCAN+rVV10 in our DFT code then relaxed the stack to 0.01 eV/Å, within any symmetry that it nearly had, and with the electrode's last 3 Å held where that potential left it. The DFT runs have no spin. It wasn't searched for unstable modes, and nothing tests whether the two would react.", "film": {"bulk_lattice_lengths_A": [4.059, 4.059, 5.797], "atoms": 48, "thickness_between_outer_atoms_A": 22.8, "plane_at_the_interface_before_relaxing": "2 F"}, "electrode": {"bulk_lattice_lengths_A": [5.733, 5.733, 5.637], "atoms": 32, "thickness_between_outer_atoms_A": 8.7, "plane_at_the_interface_before_relaxing": "2 N", "strain_in_the_plane": "+1.8% and +0.1%"}, "shortest_distance_across": "2.29 Å, from the electrode's Mo to the film's F"}, "definitions": "The permittivity is along the film's normal. For a film of thickness t, 1/C per area is t/(ε ε₀) plus this one interface's inverse capacitance, and a capacitor's other interface adds its own. t counts from where the film would begin if all its atoms had the density of its middle, and each Å by which that plane is moved into the film adds 11.29/ε m²/F. A negative value only means that the film acts thinner than t. The added oxide thickness is the same quantity in Å of SiO₂. The electrode's imperfect screening is included. A small part of that, the Fermi level's rise within its bands, was worked out from its levels outside the program. Here t counts from 0.74 Å above the electrode's highest atom. Our DFT code's own output counts t from the input's dielectric_boundary, midway between the two sides, and lacks that small part, so it prints another value.", "with_relaxed_ions": {"method": "r²SCAN+rVV10, on 5×5 k-points with 0.15 eV of Gaussian smearing. A charged sheet over the film draws in 3×10¹² electrons per cm², and the values come from a straight line through the potential's change in the film. The ions relax in its field, at 0 K, with the film free along its normal and in shear but clamped in its plane. Constant forces cancel those that the first relaxation left.", "program": "Our DFT code (PAW, 500 eV)", "known_error": "The permittivity was a median of 4% from measurements at room temperature, on 39 crystals, but four of the five measured above 30 came out 18 to 110% too high. The inverse capacitance failed its check, and in trials on about 40 stacks a thicker film, a tighter relaxation or an electrode's finer k-mesh moved it by up to 0.8 m²/F, but for one that then fell into another structure.", "warnings": ["Some of these results are doubtful; see the notes after them."], "errors_from_the_lines_bend_and_any_leak_alone": {"permittivity": 0.5, "inverse_capacitance_m2_per_F": 0.6}, "static_permittivity": 10.7, "inverse_interface_capacitance_m2_per_F": 1.6, "added_oxide_thickness_A": 0.6, "notes_on_the_results": {"warnings": ["The gate stack's results may be inaccurate because the permittivity varies by 4.7% near the middle of the film. Use a thicker film of one material."]}}, "with_frozen_ions": {"method": "r²SCAN+rVV10, on 5×5 k-points with 0.15 eV of Gaussian smearing. A charged sheet over the film draws in 3×10¹² electrons per cm², and the values come from a straight line through the potential's change in the film. The ions are frozen.", "program": "Our DFT code (PAW, 500 eV)", "known_error": "The permittivity was 5% too high on average, against 36 measured crystals. This inverse capacitance wasn't compared with measurements. A k-mesh twice as fine moved it by up to 0.3 m²/F on ten electrodes. VASP repeated it within 0.5 on five of the six stacks that had a value in both codes.", "warnings": ["Some of these results are doubtful; see the notes after them."], "errors_from_the_lines_bend_and_any_leak_alone": {"permittivity": 0.06, "inverse_capacitance_m2_per_F": 0.8}, "electronic_permittivity": 3.15, "inverse_interface_capacitance_m2_per_F": 1.1, "added_oxide_thickness_A": 0.4, "notes_on_the_results": {"warnings": ["The gate stack's results may be inaccurate because the permittivity varies by 1.8% near the middle of the film. Use a thicker film of one material."]}}, "bulk_crystal": {"method": "The dielectric response of the film's bulk crystal in r²SCAN+rVV10, along the film's normal, at 0 K and in a fixed cell", "program": "our DFT code", "known_error": "Against measurements, the electronic value was 5% too high on average (41 crystals). The static one was a median of 5% off (43), but up to 60% too high where a mode is soft, and over three times too high in rutile.", "pressure_at_this_lattice_GPa": 0.3, "static_permittivity": 10.7, "electronic_permittivity": 3.15}, "structure": {"about": "As relaxed above. The first 48 atoms are the film's.", "cell_in_the_plane_A": [[4.059, 4.059], [-4.059, 4.059]], "symbols": "F La O O La F F La O O La F F La O O La F F La O O La F F La O O La F F La O O La F F La O O La F F La O O La F N N Mo Mo Mo Mo N N N N Mo Mo Mo Mo N N N N Mo Mo Mo Mo N N N N Mo Mo Mo Mo N N", "positions_A": "-4.11 3.98 38.38; -0.06 1.95 37.04; -0.06 -0.08 35.63; -2.09 6.01 35.91; -2.09 3.98 34.50; -0.06 -0.08 32.80; 1.97 1.95 32.92; -0.06 1.95 31.21; -0.06 -0.08 29.93; 1.97 1.95 29.97; -2.09 3.98 28.70; -0.07 -0.07 27.04; 1.96 1.95 27.06; -0.07 1.96 25.40; -0.07 -0.07 24.15; 1.96 1.96 24.15; -2.10 3.99 22.89; -0.07 -0.07 21.25; 1.96 1.96 21.25; -0.07 1.96 19.60; -0.07 -0.07 18.37; 1.96 1.96 18.37; -2.10 3.99 17.10; 1.93 1.96 15.56; -0.05 3.98 38.38; -0.06 6.01 37.04; -0.06 3.98 35.63; 1.97 6.01 35.91; 1.97 3.98 34.50; -0.06 3.98 32.80; -2.09 1.95 32.92; -0.06 6.01 31.21; -0.06 3.98 29.93; -2.09 1.95 29.97; 1.97 3.98 28.70; -0.07 3.98 27.04; -2.09 1.95 27.06; -0.07 6.01 25.40; -0.07 3.99 24.14; -2.10 1.96 24.15; 1.96 3.99 22.89; -0.07 3.99 21.23; -2.10 1.96 21.24; -0.07 6.02 19.60; -0.07 3.99 18.31; 1.96 6.02 18.31; 1.96 3.99 17.10; -0.08 8.02 15.56; 1.93 1.97 6.00; -0.05 8.02 6.00; 2.05 3.95 6.75; -0.04 1.84 6.74; -2.14 4.09 6.76; -0.19 6.05 6.74; -0.05 3.96 7.19; 1.93 6.03 7.19; -1.06 7.00 8.30; 0.91 0.98 8.30; -1.09 4.97 8.99; 0.96 7.04 8.98; 2.90 5.00 9.00; 0.94 3.00 8.98; 0.90 5.03 9.87; -1.07 2.94 9.86; 3.95 4.00 10.68; -2.09 5.99 10.68; -0.05 1.97 11.55; 1.93 3.94 11.57; -0.08 6.05 11.56; -2.16 3.97 11.57; 1.95 6.00 12.28; -0.10 3.99 12.28; -3.10 4.96 13.24; 2.92 3.00 13.24; 0.92 6.92 13.81; -1.01 5.01 13.81; 0.82 2.95 13.81; -1.09 1.03 13.81; -1.14 3.00 14.71; 0.96 4.96 14.71"}, "notes_on_the_results": {"warnings": ["At the interface, 1 F of the film's atoms lost at least half of their bonds within it."]}, "run_times": ["structure search with the learned potential PET-MAD and D3 (80 atoms): 206 s on 16 vCPUs (AMD EPYC).", "r²SCAN+rVV10 relaxation of the stack in our DFT code (80 atoms): 659 s on 16 vCPUs (AMD EPYC).", "r²SCAN+rVV10 gating of the stack with frozen ions in our DFT code (80 atoms): 555 s on 16 vCPUs (AMD EPYC).", "r²SCAN+rVV10 gating of the stack with relaxed ions in our DFT code (80 atoms): 1,404 s on 32 vCPUs (AMD EPYC).", "r²SCAN+rVV10 dielectric response of the bulk crystal in our DFT code (6 atoms): 29 s on 16 vCPUs (AMD EPYC)."]}